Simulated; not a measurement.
{"formula": "Cs3LiHg2F9", "space_group": "P-3m1", "property": "magnetic ordering temperature, exchange couplings and magnons", "method": {"name": "r²SCAN linear response, with a classical Monte Carlo", "program": "The DFT code and UppASD 6.0.2"}, "notes": ["These values belong to the calculated collinear order, which may well not be the real one, and another order would have others.", "The spins are turned slightly, with all the electrons free to relax, and the energy is mapped on E = −Σ J e·e over pairs of unit vectors, so a positive J favours parallel spins.", "The Curie–Weiss temperature is much rougher than an ordering temperature, and can have the wrong sign where couplings compete.", "A coupling's neighbours are the number of such pairs that an atom of its first site has, on average.", "An element's sites are numbered as they come in the structure.", "The values leave out spin–orbit coupling.", "The remaining notes are on the crystal's structure and ground state.", "Without a U, r²SCAN can turn an insulating oxide or halide with moments into a metal.", "r²SCAN can give a metal moments that are too large, or that the real one lacks, and can choose the wrong order."], "caution": "Some of these results are doubtful; see the notes after them.", "structure": {"cell": {"a": 6.25, "c": 7.682}, "sites": [["Cs", "1a", 0, 0, 0], ["Cs", "2d", "1/3", "2/3", 0.3422], ["Li", "1b", 0, 0, 0.5], ["Hg", "2d", "1/3", "2/3", 0.8197], ["F", "3e", 0.5, 0, 0], ["F", "6i", 0.1613, 0.8387, 0.6644]], "relaxed_in": "r²SCAN", "starting_structure": "a calculated one from the Alexandria database"}, "values": {"curie_temperature_K": 105, "mean_field_temperature_K": 272, "curie_weiss_temperature_K": 252, "model_keeps_the_order": true, "magnon_bandwidth_meV": 1100, "mean_spins_with_what_they_induce_μB": {"Hg": 0.32, "F1": 0.12}, "chief_couplings": [{"pair": "Hg–F1", "distance_Å": 2.27, "neighbours": 3, "J_meV": 20.3}, {"pair": "Hg–F1", "distance_Å": 4.97, "neighbours": 6, "J_meV": 0.41}, {"pair": "F1–F1", "distance_Å": 3.12, "neighbours": 4, "J_meV": 0.26}, {"pair": "Hg–Hg", "distance_Å": 4.55, "neighbours": 3, "J_meV": 10.1}, {"pair": "Hg–Hg", "distance_Å": 6.09, "neighbours": 3, "J_meV": 0.23}]}, "ground_state": {"method": "r²SCAN", "program": "dft", "energy_above_hull_meV_per_atom": 17, "magnetic_order": "ferromagnetic", "kind_of_order_is_decided_in_this_method": false}, "notes_on_the_results": {"notes": ["No d or f shell in it has a moment of over 0.25 μB, so the model takes the atoms with the largest moments for its spins. Such moments needn't act as rigid spins, so its temperatures may be far off.", "An oxide or a halide without a gap is often a false metal, whose couplings can be far from the real crystal's.", "In this calculation it is a metal.", "All of one atom's couplings add up to: Hg +95.2, F1 +42.9 meV. The model fades them out between 12 and 24 Å, and each sum is of the faded ones, though the chief couplings are given whole.", "In the model this order is stable against every small turn, so no spiral, canting or other order lies lower.", "In one direction its order has next to no stiffness, since its layers or chains are hardly coupled or since couplings cancel, and a lone layer or chain of such spins never quite orders. So the Monte Carlo's figure is only an estimate: the temperature at which the order spreads across the finite sample that was simulated, or across one of its layers. Whether and where the real crystal orders would depend on its anisotropy and on quantum fluctuations, which are left out.", "The magnons are from linear spin-wave theory without anisotropy, and the stiffness D of ħω = Dq² is 272 meV Å², the geometric mean of three principal values that run from 29 to 830. That is an exchange stiffness A of 0.42 pJ/m. But the long waves depend too much on distant couplings for that to be given as a value. The higher magnons would be broadened by the electrons' spin flips. The model holds these small moments at a fixed size, so its magnons may be far off.", "The response is on a k-mesh of 448 points, with a smearing of 0.1 eV.", "Moments this small change their size as they turn, which the model leaves out, so the temperatures may be wrong by a factor of two or more.", "A metal's distant couplings converge slowly. In our test on 142 metals of up to 16 atoms, by the force theorem, a k-mesh 1.5 times as fine, with the couplings faded out by 36 Å, changed the mean-field temperature by a median 1%. It changed those stiffnesses and magnon speeds that we would give as values by a median 3%, and one in ten by over 14%, and it reversed the order's stability against small turns in 9 of the metals.", "The remaining notes are on the crystal's structure and ground state.", "The magnetic order is undecided, since the lowest states are too close to rank with confidence.", "The Hg ions lie on a symmetry axis and, by a rough count from the net moment, may have their d level partly filled, and no run started from a Jahn–Teller distortion that alternates from ion to ion. So r²SCAN could have missed a gap that needs such a distortion, or an order of the orbitals or charges.", "The ground state's Fermi level lies about 0.2 eV below a gap of about 2.7 eV, with 1 hole between them for every 15 atoms."]}, "run_times": {"this_property": ["r²SCAN single point (15 atoms, 72 k-points, spin-polarised, light settings): 22 s on 4 vCPUs (Intel Xeon).", "r²SCAN single point with exchange couplings (15 atoms, 448 k-points, spin-polarised): 7.5 min on 16 vCPUs (Intel Xeon).", "UppASD, classical Heisenberg Monte Carlo temperature scan with the model's ground state and spin waves (5 spins and 2,793 couplings per cell, supercells of some thousands of spins): 9.2 min on 2 vCPUs (AMD EPYC).", "Together these used 2.3 vCPU-hours."]}}